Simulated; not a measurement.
{"formula": "TaGa2Al", "space_group": "I-4m2", "property": "electron–phonon coupling and superconductivity", "method": {"name": "Harmonic phonons and their coupling to the electrons by linear response in PBEsol, with spin–orbit coupling, and then the isotropic Eliashberg equations, with an assumed μ* of 0.13, the conventional value (arXiv:cond-mat/9604124), which we take at the phonons' root mean square energy", "program": "dft", "known_error": "In our tests on 11 heavy superconductors it gave 0.4 to 3.4 times the measured transition temperatures, and typically 0.8 times."}, "notes": ["The mesh of phonons stands for a supercell 11 Å wide. The electrons' smearing of 0.4 eV, with which the phonons were calculated, can hide a weak charge-density wave. For the sums over the Fermi surface, the phonons and their coupling were interpolated onto a much denser mesh.", "A transition temperature of zero means that none was found down to 0.1 K.", "It's in PBEsol since we don't run r²SCAN's linear response with spin–orbit coupling."], "caution": "Some of these results are doubtful; see the notes after them.", "structure": {"cell": {"a": 3.792, "c": 8.642}, "sites": [["Ta", "2a", 0, 0, 0], ["Ga", "2b", 0, 0, 0.5], ["Ga", "2c", 0, 0.5, 0.25], ["Al", "2d", 0, 0.5, 0.75]], "relaxed_in": "r²SCAN", "starting_structure": "a calculated one from the Alexandria database"}, "values": {"electron_phonon_coupling_lambda": 0.09, "lambda_by_the_element_that_moves": {"Ta": 0.03, "Ga": 0.04, "Al": 0.02}, "three_lowest_branches_share_of_lambda_percent": 24, "most_strongly_coupled_share_of_the_zone_that_gives_half_of_lambda_percent": 8, "superconducting_temperature_K": 0.0, "superconducting_temperature_at_other_mu_star_K": {"0.10": 0, "0.16": 0}, "superconducting_temperature_anisotropic_K": 0.0, "sommerfeld_coefficient_with_phonon_enhancement_mJ_per_K2_per_mol_of_formula_units": 1.4, "states_of_both_spins_at_fermi_level_per_eV_per_atom": 0.14, "plasma_energy_eV": 1.9, "root_mean_square_fermi_speed_1e6_m_per_s": 0.4, "coupling_weighted_logarithmic_mean_phonon_energy_meV": 19, "coupling_weighted_root_mean_square_phonon_energy_meV": 24, "lambda_times_mean_square_phonon_energy_meV2": 51, "phonon_energy_below_which_half_of_lambda_lies_meV": 20, "highest_phonon_energy_meV": 41}, "ground_state": {"method": "r²SCAN", "program": "dft", "energy_above_hull_meV_per_atom": 0, "magnetic_order": "none"}, "notes_on_the_results": {"notes": ["The values aren't for the structure given, but for the one to which it relaxes again in PBEsol without spin–orbit coupling, where its volume is 0.9% smaller.", "With an eighth of the points on the mesh for the Fermi surface, λ comes out 2% higher. The density of states on the mesh for the Fermi surface is 6% below the converged one, so λ is probably about as much too low. The figure that is given for the states at the Fermi level is the converged one, and not the mesh's. The phonons' own mesh wasn't refined. The phonons were calculated directly at none of the wavevectors that would double the primitive cell, so an instability there could be missed."]}, "run_times": {"this_property": ["PBEsol single point (4 atoms, 147 k-points): 5 s on 4 vCPUs (Intel Xeon).", "PBEsol relaxation (4 atoms, 600 k-points, 5 steps): 5 s on 4 vCPUs (Intel Xeon).", "PBEsol relaxation (4 atoms, 3,888 k-points, 5 steps): 6 s on 16 vCPUs (AMD EPYC).", "PBEsol+SOC DFPT electron–phonon coupling with its ground state, Boltzmann resistivity and Eliashberg equations (4 atoms, 9×9×9 k-mesh, 3×3×3 q-mesh, 22×22×22 fine k- and q-mesh): 37 min on 60 vCPUs (AMD EPYC).", "Together these used 37 vCPU-hours."]}}